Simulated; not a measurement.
{"formula": "Si2ON2", "space_group": "Cmc2_1", "property": "point defect", "of": {"defect": "Re on Si's site"}, "method": {"name": "DD-RSH-CAM supercell at one k-point, with the atoms relaxed from where r²SCAN left them after a search in PBEsol, and corrected for its size, with r²SCAN's changes of energy in a larger supercell of 160 atoms", "program": "VASP 6.6.1, with our DFT code for the band gap and the permittivities, and pydefect 0.10.1 for the correction", "known_error": "Only four levels of V to Ni in semiconductors were checked, which were 0.5 eV from measured ones on average and up to 1.2; those tests had no larger supercell, no relaxation in the hybrid and no 4d or 5d guest. This method failed a later check on impurities of many sorts, though it would have passed without the cases in Ge. It missed 6 of 24 measured levels, and we allowed at most a fifth. With each missed one put at a band edge, it was off by 19% of the gap on average, and a guess of mid-gap by 28%. That leaves out 82 more, which it hadn't settled or hadn't been run for. Of the 17 in hosts other than Ge it missed 3, and was off by 14%, against that guess's 25%."}, "notes": ["Charges from +3 to −3 were calculated, in a supercell of 80 atoms whose images lie 10.5 Å apart. There, at one mean-value k-point, away from Γ, VASP relaxed 41 defect structures with PBEsol, and then, with r²SCAN, the best at each charge that the defect held. A relaxation stops, often at its first step in the second functional, once it is predicted to gain under 4 meV more in the first or 8 meV in the second, and that gain is counted. One that runs out of steps may have up to 50 meV left. The size correction (after Kumagai and Oba) uses a static permittivity of 5.3 to 6.4 by axis.", "Spin–orbit coupling is left out, though it is strong in the 5d shell of Re, so any level or spin that involves that shell is less sure.", "The remaining notes are on the crystal's structure and ground state.", "The gap in r²SCAN is typically 20 to 30% too narrow, by our tests."], "caution": "Some of these results are doubtful; see the notes after them.", "structure": {"cell": {"a": 8.885, "b": 5.501, "c": 4.856}, "sites": [["Si", "8b", 0.1768, 0.1506, 0], ["O", "4a", 0, 0.2108, 0.0513], ["N", "8b", 0.2183, 0.1241, 0.6552]], "relaxed_in": "r²SCAN", "starting_structure": "a measured one from the Crystallography Open Database"}, "values": {"stable_charges": null, "transition_levels": null}, "ground_state": {"method": "r²SCAN", "program": "our DFT code", "energy_above_hull_meV_per_atom": 0, "magnetic_order": "none"}, "notes_on_the_results": {"notes": ["VASP then relaxed the perfect cell and seven of the defect's structures in DD-RSH-CAM, on the same lattice. The perfect cell's atoms moved by up to 0.10 Å, which gained 0.27 eV, and the defect's structures were given the same moves beforehand. The valence-band top is the perfect cell's highest level, moved by r²SCAN's step from its k-point to the true top. The gap of 8.13 eV is DD-RSH-CAM's by our DFT code on r²SCAN's structure, less the 0.11 eV by which relaxing narrowed it at the cell's k-point. DD-RSH-CAM's share of exact exchange falls from 100% at short range to 31% at long range, which is the inverse of the crystal's electronic permittivity, and is half way between at 0.3 Å.", "With r²SCAN, VASP also relaxed the states that are stable or nearly so in a larger supercell, of 160 atoms whose images lie 13.2 Å apart, and corrected them likewise. That changed their energies by −0.06 eV at +2, −0.02 eV at +1, −0.05 eV at 0, −0.07 eV at −1, −0.19 eV at −2 and −0.24 eV at −3. DD-RSH-CAM wasn't run in that cell, and its energies at those charges are given the same changes. A still larger cell might move a level by up to as much again, either way.", "Its levels in DD-RSH-CAM aren't settled, since not every run finished soundly.", "Counting from the valence-band top, the study from r²SCAN's energies, in HSE06's gap of 6.6 eV, has (+2/+1) at 1.04 eV; (+1/0) at 2.85 eV; (0/−1) at 4.57 eV; (−1/−2) at 5.10 eV; (−2/−3) at 5.21 eV. That puts (+2/+1) 5.56 eV, (+1/0) 3.76 eV, (0/−1) 2.04 eV, (−1/−2) 1.51 eV and (−2/−3) 1.40 eV below HSE06's conduction-band bottom.", "These further numbers aren't settled. By DD-RSH-CAM's own states, at +2 and +1, (+2/+1) lies 1.39 eV above the valence-band top.", "This defect has settled charges or levels only in r²SCAN, so no other functional confirms them.", "Across a series of dopants on Si's site in this crystal, r²SCAN, HSE06 and DD-RSH-CAM mostly agree on the trend of the levels that all three give as values. Among 9 dopants, 36 pairs of those levels have the same charges and lie at least 5% of the gap apart in some functional, and all three put 34 of these pairs in the same order. That leaves out any level that one of them doesn't settle, on which they may agree less. On whether a dopant can turn positive, negative, both or neither anywhere in the gap, they agree for 6 of the 7 whose stable charges all three give."]}, "run_times": {"this_property": ["Our DFT code, r²SCAN DFPT permittivity and Born charges with their ground state (10 atoms, 72 k-points, further k-points of its own for the field's response): 9 s on 4 vCPUs (AMD EPYC).", "Our DFT code, RPA@r²SCAN dielectric matrix at one q-point with its ground state (10 atoms, 6 k-points, 1,065 empty bands, 150 eV screening cutoff): 17 s on 16 vCPUs (AMD EPYC).", "Our DFT code, DD-RSH-CAM single point (10 atoms, 60 k-points): 16 s on 16 vCPUs (AMD EPYC).", "Our DFT code, DD-RSH-CAM's screened stand-in single point with band energies (10 atoms, 60 k-points, bands at 2 k-points): 23 s on 16 vCPUs (AMD EPYC).", "Our DFT code, r²SCAN single point (10 atoms, 72 k-points): 4 s on 4 vCPUs (AMD EPYC).", "Our DFT code, HSE06 single point with band energies (10 atoms, 60 k-points, bands at 2 k-points): 28 s on 16 vCPUs (AMD EPYC).", "Our DFT code, r²SCAN single point with band energies (10 atoms, 180 k-points, bands at 4 k-points): 5 s on 4 vCPUs (AMD EPYC).", "Our DFT code, r²SCAN DFPT Γ-point phonons, permittivity and Born charges with their ground state (10 atoms, 72 k-points, further k-points of its own for the field's response): 14 s on 16 vCPUs (AMD EPYC).", "pydefect, finite-size charge corrections, 51 runs: 2 to 3 s each on 4 vCPUs (AMD EPYC), summing to 1.9 min.", "Its runs, timed or not, include those on the perfect crystal, and the semilocal search for the defect's structures."]}}